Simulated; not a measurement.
{"formula": "Sr2CaGe2", "space_group": "P4/mbm", "property": "magnetic ground state among collinear orders", "method": {"name": "r²SCAN", "program": "dft", "known_error": "On metals with no moment on V to Ni or in an f shell in our tests, it told rightly whether a magnet has a net moment or is an antiferromagnet in 4 of 7, gave moments to 7 of 18 that have no magnetic order, and made weak magnets' moments several times too large. Its competing phases and elements may have used any of our builds. Put on one zero, their energies agreed within 0.13 meV per atom in nine of ten, but about one magnetic run in fifty ended in another state."}, "notes": ["The moments are spins alone, and a site's is that within a sphere whose radius is about 0.4 of its atom's shortest bond.", "The polarisation is averaged over about 0.1 eV."], "caution": "Some of these results are doubtful; see the notes after them.", "values": {"magnetic_order": "ferromagnetic", "kind_of_order_is_decided_in_this_method": false, "net_moment_μB_per_formula_unit": 0.53, "magnetisation_T": 0.041, "site_moments_μB": {"Sr": 0.04, "Ca": 0.07}, "spin_polarisation_at_fermi_level_percent": 53, "list_of_orders": [{"order": "parallel spins", "energy_meV_per_magnetic_atom": 0}, {"order": "no moments", "energy_meV_per_magnetic_atom": 30}]}, "structure": {"cell": {"a": 8.059, "c": 4.685}, "sites": [["Sr", "4g", 0.1741, 0.6741, 0], ["Ca", "2b", 0, 0, 0.5], ["Ge", "4h", 0.3875, 0.8875, 0.5]], "relaxed_in": "r²SCAN", "starting_structure": "a calculated one from the Alexandria database"}, "ground_state": {"method": "r²SCAN", "program": "dft", "energy_above_hull_meV_per_atom": 96}, "notes_on_the_results": {"notes": ["By their coarse meshes of k-points, the list's energies can be several meV off.", "The magnetic order is undecided, since a rougher run with opposed spins, which are slight within the atomic spheres, ended near or below parallel spins and wasn't followed up. The values are for the lowest of the other states. DFT often gives a metal weak moments that the real one lacks, so this one's may not be real.", "No state is clearly lower than this one, of those found from six collinear starts. The list's distances and energies, per Sr or Ca atom, are from rougher runs with fewer k-points, on the structure relaxed from parallel spins. With the two compared states relaxed and with the full k-points, the best other state lies 29 meV per Sr or Ca atom higher. Most of the moment lies outside the spheres of the atoms that count as magnetic, so these energies aren't couplings between those atoms' spins. One rougher run, whose opposed spins are slight within the atomic spheres, ended 2.2 meV per Sr or Ca atom above parallel spins, and isn't counted among the other states. So parallel spins may lead by less or not at all."]}}